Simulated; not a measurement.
{"series": "Ions by the loss of OMe from Zr(OMe)4L (L neutral), in the gas", "what_changes": "the ligand L", "about": "These values are gathered from the members' own records, and the series may have further members that aren't given here. A pair of members is compared in the methods that have both. The methods disagree on it if two put it in opposite orders, each by more than any stated margin, and it's otherwise too close to tell if one is within that margin. Signs are counted likewise. A percentage is null where the mean size is within the margin. Agreement between methods doesn't show that they're right.", "quantities": [{"quantity": "the threshold at 0 K of dissociative attachment, with the electron on what is lost, in eV"}, {"quantity": "the threshold at 0 K of dissociative ionisation, in eV", "methods_and_checks": ["A threshold is the least energy that an electron has to bring for the parts at rest, with no barrier or resonance calculated, and a negative one means that the step gives out energy. Single points in PySCF, in a triple-zeta basis with diffuse functions (quadruple zeta for CCSD(T)), on ωB97X-D3(BJ) structures, with a shared spin–orbit shift and, unless the value is vertical, zero-point energy. A member may never have been made. Each ion has the lowest form that any start reached. Other isomers weren't searched for, and may lie lower. The check that follows covers only the members that are marked as within it. On 16 measured thresholds of dissociative ionisation (of halomethanes, three hydrides and three carbonyls), ωB97M-V is off by a mean of 0.25 eV (2.1%), which passes the limit of 3% that was set beforehand, as do its trends."], "members": [{"member": "e⁻ + Zr(OMe)4(CO) → Zr(OMe)3(CO)⁺ + OCH3 + 2 e⁻ (L = CO, carbonyl)", "ωB97M-V": 9.85, "PBE0-D3(BJ)": 9.66, "r²SCAN-D4": 9.61, "B2GP-PLYP-D3(BJ)": 9.8}, {"member": "e⁻ + Zr(OMe)4(PH3) → Zr(OMe)3(PH3)⁺ + OCH3 + 2 e⁻ (L = PH3, phosphine)", "ωB97M-V": 9.35, "PBE0-D3(BJ)": 9.14, "r²SCAN-D4": 9.15, "B2GP-PLYP-D3(BJ)": 9.31}, {"member": "e⁻ + Zr(OMe)4(NH3) → Zr(OMe)3(NH3)⁺ + OCH3 + 2 e⁻ (L = NH3, ammine)", "ωB97M-V": 9.11, "PBE0-D3(BJ)": 8.91, "r²SCAN-D4": 8.93, "B2GP-PLYP-D3(BJ)": 9.11}, {"member": "e⁻ + Zr(OMe)4(NHMe2) → Zr(OMe)3(NHMe2)⁺ + OCH3 + 2 e⁻ (L = NHMe2, dimethylamine)", "ωB97M-V": 8.97, "PBE0-D3(BJ)": 8.75, "r²SCAN-D4": 8.78, "B2GP-PLYP-D3(BJ)": 8.95}, {"member": "e⁻ + Zr(OMe)4(NCMe) → Zr(OMe)3(NCMe)⁺ + OCH3 + 2 e⁻ (L = NCMe, acetonitrile)", "ωB97M-V": 8.74, "PBE0-D3(BJ)": 8.55, "r²SCAN-D4": 8.55, "B2GP-PLYP-D3(BJ)": 8.74}, {"member": "e⁻ + Zr(OMe)4(OH2) → Zr(OMe)3(OH2)⁺ + OCH3 + 2 e⁻ (L = OH2, aqua)", "ωB97M-V": 9.36, "PBE0-D3(BJ)": 9.19, "r²SCAN-D4": 9.21, "B2GP-PLYP-D3(BJ)": 9.37}, {"member": "e⁻ + Zr(OMe)4(OMe2) → Zr(OMe)3(OMe2)⁺ + OCH3 + 2 e⁻ (L = OMe2, dimethyl ether)", "ωB97M-V": 9.04, "PBE0-D3(BJ)": 8.85, "r²SCAN-D4": 8.89, "B2GP-PLYP-D3(BJ)": 9.02}, {"member": "e⁻ + Zr(OMe)4(SMe2) → Zr(OMe)3(SMe2)⁺ + OCH3 + 2 e⁻ (L = SMe2, dimethyl sulfide)", "ωB97M-V": 9.15, "PBE0-D3(BJ)": 8.92, "r²SCAN-D4": 8.94, "B2GP-PLYP-D3(BJ)": 9.12}], "agreement": {"margin": 0.05, "all methods": {"on_each_member's_sign": {"agree": 8, "disagree": 0}, "on_each_pair's_order": {"agree": 24, "disagree": 0, "too_close_to_tell": 4}}, "PBE0-D3(BJ) against ωB97M-V": {"on_each_member's_sign": {"agree": 8, "disagree": 0}, "on_each_pair's_order": {"agree": 26, "disagree": 0, "too_close_to_tell": 2}, "mean_difference": -0.2, "mean_absolute_difference_as_percent_of_the_mean_size": 2.2, "mean_absolute_difference_in_changes_between_members_as_percent_of_their_mean_size": 6.0}, "r²SCAN-D4 against ωB97M-V": {"on_each_member's_sign": {"agree": 8, "disagree": 0}, "on_each_pair's_order": {"agree": 24, "disagree": 0, "too_close_to_tell": 4}, "mean_difference": -0.189, "mean_absolute_difference_as_percent_of_the_mean_size": 2.1, "mean_absolute_difference_in_changes_between_members_as_percent_of_their_mean_size": 9.3}, "B2GP-PLYP-D3(BJ) against ωB97M-V": {"on_each_member's_sign": {"agree": 8, "disagree": 0}, "on_each_pair's_order": {"agree": 26, "disagree": 0, "too_close_to_tell": 2}, "mean_difference": -0.0188, "mean_absolute_difference_as_percent_of_the_mean_size": 0.2, "mean_absolute_difference_in_changes_between_members_as_percent_of_their_mean_size": 6.6}}}, {"quantity": "the threshold at 0 K of dissociative attachment, with the electron on what remains, in eV"}]}